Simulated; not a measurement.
{"formula": "RbKZrF6", "space_group": "P-31c", "property": "spin–orbit splittings at the band edges", "method": {"name": "r²SCAN with spin–orbit coupling", "program": "dft", "known_error": "In our tests on 11 semiconductors with no atom heavier than tellurium, r²SCAN's split-off energies were typically 5% under the measured ones (in Carrier and Wei, arXiv:cond-mat/0403409), while its gaps are usually too narrow, and its spin splittings have had only one test against measurement (Sakano et al., arXiv:1205.3005)."}, "notes": ["The bands, and so the gap, were made self-consistent with spin–orbit coupling, with no atom moved.", "The crystal has an inversion, which with time reversal keeps every level twofold, so no band's spins are split.", "Coordinates of k are in the reciprocal axes of the conventional cell.", "The remaining notes are on the crystal's structure and ground state.", "The gap of a halide in r²SCAN is typically 25 to 35% too narrow, by our tests."], "structure": {"cell": {"a": 6.448, "c": 10.286}, "sites": [["Rb", "2b", 0, 0, 0], ["K", "2c", "1/3", "2/3", 0.25], ["Zr", "2d", "2/3", "1/3", 0.25], ["F", "12i", 0.0709, 0.4079, 0.6413]], "relaxed_in": "r²SCAN", "starting_structure": "a calculated one from the Alexandria database"}, "values": {"r²SCAN_gap_without_the_coupling_eV": 7.71, "r²SCAN_gap_with_the_coupling_eV": 7.7, "valence_top_at": "near k = (0.64, −0.32, 0.39)", "conduction_bottom_at": "Γ", "valence_spin_splitting_meV": 0, "valence_spin_splitting_coefficient_α_eV_Å": 0, "conduction_spin_splitting_meV": 0, "conduction_spin_splitting_coefficient_α_eV_Å": 0}, "ground_state": {"method": "r²SCAN", "program": "dft", "energy_above_hull_meV_per_atom": 44, "magnetic_order": "none"}, "notes_on_the_results": {"notes": ["Without the coupling, neither edge is a threefold level that lies clear of the other bands, so no split-off energy is given."]}, "run_times": {"this_property": ["r²SCAN+SOC single point with band energies (18 atoms, 24 k-points, with a search for the band edges over many further k-points): 10 s on 16 vCPUs (AMD EPYC)."]}}